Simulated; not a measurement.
{"series": "Adatoms on Re(0001)", "what_changes": "the adatom", "about": "These values are gathered from the members' own records, and the series may have further members that aren't given here. A pair of members is compared in the methods that have both. The methods disagree on it if two put it in opposite orders, each by more than any stated margin, and it's otherwise too close to tell if one is within that margin. Signs are counted likewise. A percentage is null where the mean size is within the margin. Agreement between methods doesn't show that they're right.", "quantities": [{"quantity": "barrier for hopping, in the easiest direction, in eV", "methods_and_checks": ["Plane-wave PAW in the DFT code. Sites and paths were searched on a learned potential that was corrected to each member's first method, and were converged in every semilocal one, while any hybrid's values are single points. A barrier for hopping is the highest saddle on the lowest route that was found from the adatom's lowest site to a copy of it, less that site's energy. On flat faces, mostly of metals, r²SCAN+rVV10's barriers have a median error of 26% against 87 measurements, which misses our mark of 20%."], "members": [{"member": "H", "r²SCAN+rVV10": 0.219, "PBEsol": 0.209, "RPBE": 0.183}, {"member": "B", "r²SCAN+rVV10": 0.515, "PBEsol": 0.48, "RPBE": 0.473}, {"member": "C", "r²SCAN+rVV10": 0.477, "PBEsol": 0.462, "RPBE": 0.434}, {"member": "N", "r²SCAN+rVV10": 0.581, "PBEsol": 0.629, "RPBE": 0.548}, {"member": "O", "r²SCAN+rVV10": 0.903, "PBEsol": 0.884, "RPBE": 0.777}, {"member": "F", "note": "Its own record lists a doubt.", "r²SCAN+rVV10": 0.312, "PBEsol": 0.229, "RPBE": 0.149}, {"member": "Na", "r²SCAN+rVV10": 0.018, "PBEsol": 0.017, "RPBE": 0.017}, {"member": "Mg", "r²SCAN+rVV10": 0.111, "PBEsol": 0.1, "RPBE": 0.096}, {"member": "Al", "r²SCAN+rVV10": 0.254, "PBEsol": 0.221, "RPBE": 0.215}, {"member": "Si", "r²SCAN+rVV10": 0.257, "PBEsol": 0.223, "RPBE": 0.21}, {"member": "P", "r²SCAN+rVV10": 0.207, "PBEsol": 0.219, "RPBE": 0.198}, {"member": "S", "r²SCAN+rVV10": 0.519, "PBEsol": 0.54, "RPBE": 0.487}, {"member": "Cl", "r²SCAN+rVV10": 0.283, "PBEsol": 0.302, "RPBE": 0.191}, {"member": "Ti", "r²SCAN+rVV10": 0.176, "PBEsol": 0.203, "RPBE": 0.194}, {"member": "V", "note": "Its own record lists a doubt.", "r²SCAN+rVV10": 0.141, "PBEsol": 0.167, "RPBE": 0.122}, {"member": "Cr", "note": "Its own record lists a doubt.", "r²SCAN+rVV10": 0.094, "PBEsol": 0.159, "RPBE": 0.107}, {"member": "Mn", "r²SCAN+rVV10": 0.111, "PBEsol": 0.093, "RPBE": 0.092}, {"member": "Fe", "r²SCAN+rVV10": 0.203, "PBEsol": 0.259, "RPBE": 0.216}, {"member": "Co", "r²SCAN+rVV10": 0.205, "PBEsol": 0.346, "RPBE": 0.259}, {"member": "Ni", "r²SCAN+rVV10": 0.334, "PBEsol": 0.44, "RPBE": 0.391}, {"member": "Cu", "r²SCAN+rVV10": 0.194, "PBEsol": 0.201, "RPBE": 0.165}, {"member": "Zn", "r²SCAN+rVV10": 0.143, "PBEsol": 0.134, "RPBE": 0.109}, {"member": "Ga", "r²SCAN+rVV10": 0.222, "PBEsol": 0.191, "RPBE": 0.166}, {"member": "Ge", "r²SCAN+rVV10": 0.198, "PBEsol": 0.168, "RPBE": 0.157}, {"member": "Y", "r²SCAN+rVV10": 0.222, "PBEsol": 0.201, "RPBE": 0.194}, {"member": "Zr", "r²SCAN+rVV10": 0.246, "PBEsol": 0.222, "RPBE": 0.212}, {"member": "Nb", "r²SCAN+rVV10": 0.208, "PBEsol": 0.217, "RPBE": 0.206}, {"member": "Mo", "r²SCAN+rVV10": 0.308, "PBEsol": 0.33, "RPBE": 0.31}, {"member": "Ru", "r²SCAN+rVV10": 0.512, "PBEsol": 0.562, "RPBE": 0.532}, {"member": "Rh", "r²SCAN+rVV10": 0.564, "PBEsol": 0.59, "RPBE": 0.529}, {"member": "Pd", "r²SCAN+rVV10": 0.365, "PBEsol": 0.381, "RPBE": 0.316}, {"member": "Ag", "r²SCAN+rVV10": 0.115, "PBEsol": 0.124, "RPBE": 0.09}, {"member": "In", "r²SCAN+rVV10": 0.112, "PBEsol": 0.098, "RPBE": 0.071}, {"member": "Sn", "r²SCAN+rVV10": 0.138, "PBEsol": 0.123, "RPBE": 0.115}, {"member": "Sb", "r²SCAN+rVV10": 0.145, "PBEsol": 0.12, "RPBE": 0.118}, {"member": "Hf", "r²SCAN+rVV10": 0.288, "PBEsol": 0.262, "RPBE": 0.254}, {"member": "Ta", "r²SCAN+rVV10": 0.235, "PBEsol": 0.24, "RPBE": 0.234}, {"member": "W", "r²SCAN+rVV10": 0.355, "PBEsol": 0.378, "RPBE": 0.366}, {"member": "Re", "r²SCAN+rVV10": 0.48, "PBEsol": 0.503, "RPBE": 0.49}, {"member": "Os", "r²SCAN+rVV10": 0.613, "PBEsol": 0.629, "RPBE": 0.613}, {"member": "Ir", "r²SCAN+rVV10": 0.709, "PBEsol": 0.722, "RPBE": 0.682}, {"member": "Au", "r²SCAN+rVV10": 0.232, "PBEsol": 0.235, "RPBE": 0.18}, {"member": "Pb", "note": "Its own record lists a doubt.", "r²SCAN+rVV10": 0.105, "PBEsol": 0.092, "RPBE": 0.086}, {"member": "Bi", "r²SCAN+rVV10": 0.131, "PBEsol": 0.105, "RPBE": 0.107}], "agreement": {"margin": 0.02, "all methods": {"on_each_member's_sign": {"agree": 43, "disagree": 0, "too_close_to_tell": 1}, "on_each_pair's_order": {"agree": 764, "disagree": 42, "too_close_to_tell": 140}}, "PBEsol against r²SCAN+rVV10": {"on_each_member's_sign": {"agree": 43, "disagree": 0, "too_close_to_tell": 1}, "on_each_pair's_order": {"agree": 793, "disagree": 24, "too_close_to_tell": 129}, "mean_difference": 0.00568, "mean_absolute_difference_as_percent_of_the_mean_size": 9.7, "mean_absolute_difference_in_changes_between_members_as_percent_of_their_mean_size": 20.3}, "RPBE against r²SCAN+rVV10": {"on_each_member's_sign": {"agree": 43, "disagree": 0, "too_close_to_tell": 1}, "on_each_pair's_order": {"agree": 783, "disagree": 31, "too_close_to_tell": 132}, "mean_difference": -0.025, "mean_absolute_difference_as_percent_of_the_mean_size": 11.7, "mean_absolute_difference_in_changes_between_members_as_percent_of_their_mean_size": 19.7}}}, {"quantity": "adsorption energy, in eV", "methods_and_checks": ["Plane-wave PAW in the DFT code. Sites and paths were searched on a learned potential that was corrected to each member's first method, and were converged in every semilocal one, while any hybrid's values are single points. An adsorption energy is from the clean slab and the free atom, and is negative where the atom binds. Against 26 measured adsorption energies of metal atoms, nearly all on metals, r²SCAN+rVV10's median error is 26% (0.53 eV; always guessing the measured median gives 15%), and it binds too strongly in 21. That misses our mark of 10%."], "members": [{"member": "H", "r²SCAN+rVV10": -3.243, "PBEsol": -3.277, "RPBE": -2.933}, {"member": "B", "r²SCAN+rVV10": -6.419, "PBEsol": -6.629, "RPBE": -5.833}, {"member": "C", "r²SCAN+rVV10": -7.711, "PBEsol": -8.178, "RPBE": -7.26}, {"member": "N", "r²SCAN+rVV10": -6.51, "PBEsol": -7.179, "RPBE": -6.247}, {"member": "O", "r²SCAN+rVV10": -6.749, "PBEsol": -7.231, "RPBE": -6.193}, {"member": "F", "note": "Its own record lists a doubt.", "r²SCAN+rVV10": -4.458, "PBEsol": -4.647, "RPBE": -3.946}, {"member": "Na", "r²SCAN+rVV10": -2.539, "PBEsol": -2.428, "RPBE": -2.064}, {"member": "Mg", "r²SCAN+rVV10": -2.6, "PBEsol": -2.441, "RPBE": -1.871}, {"member": "Al", "r²SCAN+rVV10": -4.27, "PBEsol": -4.24, "RPBE": -3.505}, {"member": "Si", "r²SCAN+rVV10": -5.521, "PBEsol": -5.625, "RPBE": -4.788}, {"member": "P", "r²SCAN+rVV10": -5.431, "PBEsol": -5.711, "RPBE": -4.823}, {"member": "S", "r²SCAN+rVV10": -6.038, "PBEsol": -6.294, "RPBE": -5.326}, {"member": "Cl", "r²SCAN+rVV10": -4.142, "PBEsol": -4.24, "RPBE": -3.403}, {"member": "Ti", "r²SCAN+rVV10": -5.224, "PBEsol": -6.07, "RPBE": -4.985}, {"member": "V", "note": "Its own record lists a doubt.", "r²SCAN+rVV10": -4.448, "PBEsol": -5.228, "RPBE": -4.177}, {"member": "Cr", "note": "Its own record lists a doubt.", "r²SCAN+rVV10": -3.031, "PBEsol": -3.399, "RPBE": -2.619}, {"member": "Mn", "r²SCAN+rVV10": -3.494, "PBEsol": -3.754, "RPBE": -2.905}, {"member": "Fe", "r²SCAN+rVV10": -4.241, "PBEsol": -4.765, "RPBE": -3.661}, {"member": "Co", "r²SCAN+rVV10": -4.152, "PBEsol": -4.901, "RPBE": -3.67}, {"member": "Ni", "r²SCAN+rVV10": -4.253, "PBEsol": -4.957, "RPBE": -3.841}, {"member": "Cu", "r²SCAN+rVV10": -3.758, "PBEsol": -3.707, "RPBE": -2.898}, {"member": "Zn", "r²SCAN+rVV10": -2.024, "PBEsol": -1.89, "RPBE": -1.18}, {"member": "Ga", "r²SCAN+rVV10": -3.759, "PBEsol": -3.748, "RPBE": -2.922}, {"member": "Ge", "r²SCAN+rVV10": -4.898, "PBEsol": -4.99, "RPBE": -4.083}, {"member": "Y", "r²SCAN+rVV10": -5.816, "PBEsol": -5.969, "RPBE": -4.935}, {"member": "Zr", "r²SCAN+rVV10": -6.469, "PBEsol": -7.145, "RPBE": -5.946}, {"member": "Nb", "r²SCAN+rVV10": -6.16, "PBEsol": -6.931, "RPBE": -5.73}, {"member": "Mo", "r²SCAN+rVV10": -4.732, "PBEsol": -5.744, "RPBE": -4.492}, {"member": "Ru", "r²SCAN+rVV10": -5.625, "PBEsol": -6.589, "RPBE": -5.161}, {"member": "Rh", "r²SCAN+rVV10": -5.378, "PBEsol": -6.173, "RPBE": -4.842}, {"member": "Pd", "r²SCAN+rVV10": -4.394, "PBEsol": -4.403, "RPBE": -3.354}, {"member": "Ag", "r²SCAN+rVV10": -3.061, "PBEsol": -2.982, "RPBE": -2.191}, {"member": "In", "r²SCAN+rVV10": -3.372, "PBEsol": -3.345, "RPBE": -2.562}, {"member": "Sn", "r²SCAN+rVV10": -4.361, "PBEsol": -4.441, "RPBE": -3.556}, {"member": "Sb", "r²SCAN+rVV10": -4.281, "PBEsol": -4.457, "RPBE": -3.528}, {"member": "Hf", "r²SCAN+rVV10": -6.878, "PBEsol": -7.196, "RPBE": -5.96}, {"member": "Ta", "r²SCAN+rVV10": -7.287, "PBEsol": -7.852, "RPBE": -6.493}, {"member": "W", "r²SCAN+rVV10": -6.454, "PBEsol": -7.239, "RPBE": -5.949}, {"member": "Re", "r²SCAN+rVV10": -6.212, "PBEsol": -6.943, "RPBE": -5.502}, {"member": "Os", "r²SCAN+rVV10": -6.904, "PBEsol": -7.71, "RPBE": -6.231}, {"member": "Ir", "r²SCAN+rVV10": -6.796, "PBEsol": -7.496, "RPBE": -6.064}, {"member": "Au", "r²SCAN+rVV10": -3.928, "PBEsol": -3.834, "RPBE": -2.908}, {"member": "Pb", "note": "Its own record lists a doubt.", "r²SCAN+rVV10": -4.011, "PBEsol": -4.131, "RPBE": -3.279}, {"member": "Bi", "r²SCAN+rVV10": -3.855, "PBEsol": -4.105, "RPBE": -3.189}], "agreement": {"margin": 0.02, "all methods": {"on_each_member's_sign": {"agree": 44, "disagree": 0}, "on_each_pair's_order": {"agree": 875, "disagree": 54, "too_close_to_tell": 17}}, "PBEsol against r²SCAN+rVV10": {"on_each_member's_sign": {"agree": 44, "disagree": 0}, "on_each_pair's_order": {"agree": 891, "disagree": 41, "too_close_to_tell": 14}, "mean_difference": -0.348, "mean_absolute_difference_as_percent_of_the_mean_size": 7.8, "mean_absolute_difference_in_changes_between_members_as_percent_of_their_mean_size": 24.4}, "RPBE against r²SCAN+rVV10": {"on_each_member's_sign": {"agree": 44, "disagree": 0}, "on_each_pair's_order": {"agree": 889, "disagree": 39, "too_close_to_tell": 18}, "mean_difference": 0.634, "mean_absolute_difference_as_percent_of_the_mean_size": 13.0, "mean_absolute_difference_in_changes_between_members_as_percent_of_their_mean_size": 14.6}}}]}